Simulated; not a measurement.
{"formula": "Zr2Ni", "space_group": "I4/mcm", "property": "sound speeds, the Debye temperature, and rough estimates of the thermal conductivity", "method": {"name": "Christoffel's equation for sound, starting from the crystal as relaxed in rev-vdW-DF2", "program": "VASP 6.6.1", "run_in": "rev-vdW-DF2", "by_quantity": ["Debye temperature, longitudinal speed of sound, transverse speed of sound: rev-vdW-DF2, from the elastic constants"], "in_general": "The elastic constants, from strained cells in the ground state's own method, give the speeds and the Debye temperature. Cahill's model gives the conductivity of a glass, and Slack's formula a rough one for the crystal, with no scattering calculated and the anharmonicity guessed from Poisson's ratio. In our test on 51 measured crystals, with r²SCAN's elastic constants, Slack's was typically off by a factor of 2.6, either way. The ground state's own program gives the stresses. Our own scripts fit the elastic constants to them, and apply the published formulas."}, "structure": {"cell": {"a": 6.461, "c": 5.183}, "sites": [["Zr", "8h", 0.1624, 0.6624, 0], ["Ni", "4a", 0, 0, 0.25]], "relaxed_in": "rev-vdW-DF2", "starting_structure": "a measured one from the Crystallography Open Database"}, "values": {"longitudinal_sound_speed_of_a_polycrystal_in_km/s": 4.57, "shear_sound_speed_of_a_polycrystal_in_km/s": 1.71, "Debye_mean_of_the_sound_speeds_in_km/s": 1.9, "highest_sound_speed_in_any_direction_in_km/s": 4.8, "lowest_sound_speed_in_any_direction_in_km/s": 1.06, "acoustic_impedance_of_a_polycrystal_in_MRayl": 33.8, "Debye_temperature_from_the_elastic_constants_in_K": 216, "least_lattice_thermal_conductivity_at_300_K_by_Cahill's_model_in_W/(m_K)": 0.6, "lattice_thermal_conductivity_at_300_K_by_Slack's_formula_in_W/(m_K)": null}, "notes_on_the_results": {"notes": ["Sound, from the elastic constants by VASP's rev-vdW-DF2: in a polycrystal 4.57 km/s lengthwise and 1.71 in shear, from a bulk modulus of 126 GPa, a shear modulus of 21.7 GPa and a density of 7.40 g/cm³. Its acoustic impedance is 33.8 MRayl.", "The three waves' speeds in km/s are 4.80, 1.86 and 1.06 along a; 4.74, 1.86 and 1.86 along c. Over all directions they range from 1.06 to 4.80.", "Debye temperature: 216 K, from a mean speed of 1.90 km/s, which is over the single crystal's directions and weights the slowest waves most.", "Cahill's model gives 0.60 W/(m K) at 300 K for the conductivity that its lattice would have as a glass, which is roughly the least that it could have.", "In rev-vdW-DF2 it is a metal, whose electrons carry and scatter heat, so Slack's estimate is left out."]}, "run_times": {"this_calculation": ["The learned potential PET-OMat, finite-difference Hessian to precondition DFT's relaxation, 4 runs (6 atoms): 9 to 11 s each on 4 vCPUs (AMD EPYC), summing to 40 s.", "VASP, rev-vdW-DF2 relaxation in a fixed cell for the elastic constants, 4 runs (6 atoms, 13×13×13 k-mesh): from 12 min to 19 min (both of those: 3 steps) on 16 vCPUs, summing to 58 min.", "Together these used 15 vCPU-hours."]}}